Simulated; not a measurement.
{"formula": "Cu3VTe3S", "space_group": "R3m", "property": "point defect", "of": {"defect": "S vacancy"}, "method": {"name": "r²SCAN supercell at one k-point, searched from several starting structures in PBEsol, corrected for its size, and set against HSE06's band edges", "program": "VASP 6.6.1, with our DFT code for the band edges and the permittivity, and pydefect 0.10.1 for the correction", "known_error": "Seven anion vacancies' levels were 0.6 eV from measured ones on average; formation energies were 0.5 eV off for Schottky and Frenkel pairs, nearly all in halides, and a like calculation of neutral oxygen vacancies was 0.8 eV off."}, "notes": ["Charges from +2 to 0 were calculated, in a supercell of 48 atoms whose images lie 9.9 Å apart. There, at one mean-value k-point, away from Γ, VASP relaxed seven defect structures with PBEsol, and then, with r²SCAN, the best at each charge that the defect held. A relaxation stops, often at its first step in the second functional, once it is predicted to gain under 4 meV more in the first or 8 meV in the second, and that gain is counted. One that runs out of steps may have up to 50 meV left. The size correction (after Kumagai and Oba) uses a static permittivity of 9.6 to 10.3 by axis.", "The remaining notes are on the crystal's structure and ground state.", "r²SCAN puts Cu's and Ag's filled d levels too high, so such a compound's gap is typically 0.6 to 1.1 eV too narrow, and can close."], "caution": "Some of these results are doubtful; see the notes after them.", "values": {"host_band_gap_eV": 1.05, "stable_charges": null, "transition_levels": [{"charges": "+1/0", "above_valence_band_eV": 0.48, "below_conduction_band_eV": 0.56}], "formation_energy_with_fermi_level_at_valence_band_top_eV": {"+1": 2.38, "0": 2.87}, "formation_energy_with_fermi_level_in_mid_gap_eV": 2.87, "growth_for_these_energies": {"favours_the_defect": "most", "chemical_potentials_from_elements_at_0_K_eV": {"S": -0.97}, "in_equilibrium_with": ["solid Cu₃VTe₄ from the Materials Project", "solid Cu₃VTeS₃ from our own calculations", "solid Cu₇Te₄ from OQMD", "solid V₃S₄ from the Materials Project"]}, "opposite_growth": {"chemical_potentials_from_elements_at_0_K_eV": {"S": -0.96}, "in_equilibrium_with": ["solid Cu₃VTe₄ from the Materials Project", "solid Cu₃VTeS₃ from our own calculations", "solid V₃S₄ from the Materials Project", "solid CuTe from our own calculations"], "adds_to_formation_energy_eV": 0.01}, "unpaired_electrons": {"+1": 1, "0": 0}, "capture_of_a_carrier": {"charge_before": 1, "captures": "electron", "zero_phonon_line_eV": 0.56, "relaxation_energy_eV": 0.31, "mean_phonon_energy_meV": 12, "huang_rhys_factor": null, "classical_barrier_to_nonradiative_capture_eV": 0.05, "emission_peak_if_radiative_eV": null, "emission_width_at_300_K_eV": null}}, "structure": {"cell": {"a": 8.055, "c": 10.308}, "sites": [["Cu", "9b", 0.1599, 0.8401, 0], ["V", "3a", 0, 0, 0.1677], ["Te", "9b", 0.1727, 0.8273, 0.2496], ["S", "3a", 0, 0, 0.9538]], "relaxed_in": "r²SCAN", "starting_structure": "a calculated one, made by putting other elements into a structure from the Materials Project or the Crystallography Open Database and relaxing it with the learned potential PET-OMat"}, "ground_state": {"method": "r²SCAN", "program": "our DFT code", "energy_above_hull_meV_per_atom": 3, "magnetic_order": "none"}, "notes_on_the_results": {"notes": ["Aligned by the mean electrostatic potential, HSE06's valence-band top lies 0.32 eV below r²SCAN's, and its conduction-band bottom 0.13 eV above r²SCAN's, whose gap is 0.60 eV with the supercell's settings. These values leave out spin–orbit coupling, which narrows the ground state's gap by 0.04 eV. Unless it is said below, a deep level stays put while those edges move, so its depth changes by that edge's shift.", "At a charge of +1, with one unpaired electron and 69% of the atoms' spin on one V, its nearest V (at first 2.20 Å away) moves about 0.15 Å outwards, and its 3 nearest Cu (at first 2.28 Å away) move about 0.45 Å outwards. At a charge of 0, its nearest V (at first 2.20 Å away) moves about 0.2 Å outwards, and its 3 nearest Cu (at first 2.28 Å away) move about 0.55 Å inwards.", "These energies put the crystal 3 meV per atom above its competing phases of other formulas, which is within the functional's error, so it is taken as level with them, which narrows the chemical potentials' range or fixes them.", "At a charge of +1 the defect can capture an electron from the conduction-band bottom, which frees 0.56 eV. The atoms then move, by 15.5 amu^½ Å in mass-weighted distance, and give 0.31 eV to phonons, so the emission peaks at 0.25 eV. By the forces that set off that motion, the phonons' mean energy is 12 meV, and so the Huang–Rhys factor is 27. That makes the band 0.14 eV wide at half its height in the cold, and 0.30 eV at 300 K. The two states' parabolas cross 0.05 eV up, which is the classical barrier to capture without light. Any error in HSE06's gap passes into these energies. Stiff modes rule the phonons' mean energy, and far softer ones the atoms' motion, so that Huang–Rhys factor can't be trusted. By these energies so much of what the capture frees goes to phonons that it would hardly give light, so its peak and width are only for information. In our tests in GaN, this method's emission peaks were 0.15 to 0.9 eV too low.", "No run was made at a negative charge, since the search stops where PBEsol shows no level of the defect's own for more electrons, so such a state isn't ruled out.", "A separate search, for the crystal's doping limits, found this defect lower, with a formation energy at the valence-band top of 3.72 eV at a charge of −1. So which charges are stable isn't settled, nor is any level or energy that this undercuts.", "These numbers aren't settled, and are only for information. The charges that came out stable are +1 and 0. With the Fermi level at the valence-band top, the formation energy came out at 4.01 eV at a charge of +2."]}, "run_times": {"this_property": ["Our DFT code, HSE06 single point with band energies (8 atoms, 108 k-points, bands at 5 k-points): 1.9 min on 16 vCPUs (Intel Xeon).", "Our DFT code, HSE06 single point (8 atoms, 108 k-points): 52 s on 16 vCPUs (Intel Xeon).", "Our DFT code, r²SCAN single point with band energies (8 atoms, 108 k-points, bands at 4 k-points): 13 s on 4 vCPUs (Intel Xeon).", "Our DFT code, r²SCAN DFPT Γ-point phonons, permittivity and Born charges with their ground state (8 atoms, 112 k-points, 250-point k-mesh for the density and further k-points of its own for the field's response): 66 s on 16 vCPUs (AMD EPYC).", "pydefect, finite-size charge corrections, 8 runs: 2 to 4 s each on 4 vCPUs, summing to 21 s.", "Its runs, timed or not, include those on the perfect crystal, and any on an element, but not those behind its hull of competing phases."]}}